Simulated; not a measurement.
{"property": "XPS core-level shifts at a defect", "host": "4H-SiC", "formula": "SiC", "space_group": "P6_3mc", "defect": "Ge on a site of Si next to O on a site of C", "symbol": "Ge_Si–O_C(0)", "charge": 0, "series": ["Core-level shifts of Ge in 4H-SiC", "Core-level shifts of O in 4H-SiC", "Core-level shifts of the host's atoms around a guest on a site of Si next to O on a site of C in 4H-SiC"], "method": "Every value is calculated by DFT, and not measured, in the plane-wave PAW program VASP 6.6.1. The cell has 160 sites, on a lattice from r²SCAN in our DFT code, with one mean-value k-point, a cutoff of 410 eV, a finer grid for the density than usual and the PAW files C, Ge_d_GW, O and Si_GW. The start is the lowest state of this charge in an earlier search of many sites, shapes and spins, in r²SCAN and HSE06. Its relaxation is in the meta-GGA r²SCAN, as a closed shell. That state's bonds, charges and core levels are used to choose at most three atoms, within 5.5 Å of the defect. On that structure, r²SCAN, the screened hybrid HSE06 and the GGA PBEsol give each one's binding energy as the difference of two total energies (ΔSCF), without and with a whole core hole. Its electron leaves the cell, the valence electrons relax, and the atoms and the other core electrons are held. The hole has no spin, and there is no spin–orbit coupling. Such an energy holds a constant of the PAW file, so only its shift is given, from a reference in the same supercell. Our own code aligns each cell with the perfect one by its far atoms' core levels, and takes out the potential of a charged defect's images, as Kumagai and Oba's point charges (Phys. Rev. B 89, 195205) in the crystal's calculated static permittivity. Bader charges are from critic2, with the smooth valence density summed in the whole density's basins, so they can differ from all-electron ones. The warm-ups start from neutral atoms' density, which in a charged cell draws a harmless warning from VASP's mixer (BRMIX).", "definitions": "A positive shift is to a higher binding energy. It's that between two peaks of one sample, with one Fermi level, in the limit of few defects. A defect that moves the Fermi level also moves all the peaks together, which isn't counted. A charged defect's own potential is counted, with no screening by free carriers or by a nearby defect of the other sign. The initial-state part is from the Kohn–Sham core level in the ground state, and the screening part is the rest, which is negative where the electrons screen the hole better than at the reference. The final state is the one that an SCF with a closed shell reached, and there are no satellites, widths or intensities. Few atoms lie beside a dilute defect, so a shift doesn't show that its peak could be seen. A small v is a vacancy.", "lab_check": "This method missed its lab check, whose mark was a mean miss of 25%. On 36 shifts of a host's atom with one or two known bonds changed, r²SCAN's mean miss was 0.63 eV, or 56% of the measured shifts' mean size (59% in HSE06 and 52% in PBEsol). Of the 34 that were measured at 0.3 eV or more, it gave 33 the right sign and 1 almost no shift, but it gave the smaller shift of Si–H in silicon the wrong sign. All are lines of O, C, Si, Ge or As, so no metal's line was checked, and none was measured at a lone defect in a bulk crystal. They are of the same bond at a surface, at an interface or in a film, where its strain, screening and charge differ. Our shift was too large in 13 of the 14 where our defect was charged (mostly O–H), and too small in 15 of the 22 where it was neutral. On 6 shifts between two forms of a guest, mostly in heavily doped or implanted samples, r²SCAN's mean miss was 2.55 eV (89%), with every sign right. Most of that miss is from two shifts in SiO₂ between forms of opposite charge, which it made about 2.5 times too large.", "known_error": "In our tests in r²SCAN, a cell about twice as large moved 35 shifts at 16 charged defects by a mean 0.02 eV (1.5% of their mean size) and at most 0.08, and 12 shifts at 6 neutral ones by a mean 0.04 eV (6%) and at most 0.15, at a deep defect in silicon. A cutoff of 600 eV with harder PAW files for the light elements moved 20 shifts by a mean 0.01 eV (0.7%). Like atoms' core levels in the perfect cells differ by up to 0.04 eV, and mostly by under 0.01, so a shift of under 0.1 eV means little. Searching 61 defects again, with three times the random moves, found a lower state at 7 of their 183 stable charges (4%).", "notes": ["In our tests on a few gas molecules, the frozen core of this PAW file for Si made Si 2p shifts about 10% larger than all-electron ΔSCF's in PySCF with bonds to F or Cl, and about 20% with bonds to O."], "lines": [{"line": "Ge 2p", "atom": "Ge1", "which": "the defect's own Ge", "neighbours_in_r²SCAN": "3 C at 1.96 to 2.07 Å and 1 O at 2.45 Å", "Bader_charge_in_r²SCAN_e": 1.04, "against": "the line of Ge_Si(0) in the same crystal", "shift_eV": {"r²SCAN": -0.65, "HSE06": -0.63, "PBEsol": -0.57}, "agreement_between_methods": "The three methods agree on the sign. They span 0.08 eV, or 13% of their mean size.", "parts_in_r²SCAN_eV": {"initial_state": -0.32, "screening": -0.33}, "alignment_and_images_included_in_r²SCAN_eV": 0.0, "reference_sites_in_r²SCAN": [{"neighbours": "4 C at 1.96 Å", "Bader_charge_e": 1.49}]}, {"line": "O 1s", "atom": "O2", "which": "the defect's own O", "neighbours_in_r²SCAN": "2 Si at 1.68 Å", "Bader_charge_in_r²SCAN_e": -1.67, "against": "the line of O_C(+2) in the same crystal", "shift_eV": {"r²SCAN": -2.76, "HSE06": -2.78, "PBEsol": -2.57}, "agreement_between_methods": "The three methods agree on the sign. They span 0.21 eV, or 8% of their mean size.", "parts_in_r²SCAN_eV": {"initial_state": -3.26, "screening": 0.5}, "alignment_and_images_included_in_r²SCAN_eV": -0.69, "reference_sites_in_r²SCAN": [{"neighbours": "4 Si at 2.00 to 2.02 Å", "Bader_charge_e": -1.67}]}, {"line": "Si 2p", "atom": "Si3", "which": "the Si whose bonds the defect changes most, or one of several such, which is on or near a site of its own, 1.7 Å from the nearest part of the defect", "neighbours_in_r²SCAN": "1 O at 1.68 Å and 3 C at 1.84 to 1.91 Å", "Bader_charge_in_r²SCAN_e": 2.87, "against": "the line of Si on the same kind of site in the perfect crystal", "shift_eV": {"r²SCAN": 0.66, "HSE06": 0.66, "PBEsol": 0.59}, "shift_from_the_mean_line_of_all_its_sites_eV": {"r²SCAN": 0.67, "HSE06": 0.68, "PBEsol": 0.61}, "agreement_between_methods": "The three methods agree on the sign. They span 0.07 eV, or 11% of their mean size.", "parts_in_r²SCAN_eV": {"initial_state": 0.52, "screening": 0.14}, "alignment_and_images_included_in_r²SCAN_eV": -0.02, "reference_sites_in_r²SCAN": [{"share": 0.5, "neighbours": "4 C at 1.88 to 1.89 Å", "Bader_charge_e": 2.77, "shift_from_the_mean_eV": -0.02}, {"is_this_atom's": true, "share": 0.5, "neighbours": "4 C at 1.89 to 1.90 Å", "Bader_charge_e": 2.76, "shift_from_the_mean_eV": 0.02}]}], "structure_in_r²SCAN": {"shape": "One Ge lies on a 4-fold site of Si, with 3 C at 1.96 to 2.07 Å and 1 O at 2.45 Å. One O lies 0.74 Å from a 4-fold site of C, with 2 Si at 1.68 Å. Those two atoms are 2.45 Å apart. The site of Si that holds Ge is of kind 2 of 2, which has 4 C at 1.89 to 1.90 Å in the perfect crystal. The site of C that holds O is of kind 2 of 2, which has 4 Si at 1.89 Å in the perfect crystal.", "largest_force_eV_per_Å": 0.02, "triplet_above_the_closed_shell_at_this_structure_and_k_point_eV": 1.94, "nearest_and_most_shifted_atoms": {"columns": "atom, x, y and z (Å from the defect's middle), Bader charge (e), and initial-state shift (eV; C 1s, Ge 2p, O 1s and Si 2p) from its own site in the perfect crystal, or for one of the defect's own atoms from its reference", "rows": ["Ge1 1.055 0.226 0.577 +1.04 -0.32", "O2 -1.054 -0.225 -0.576 -1.67 -3.26", "Si3 -2.184 0.525 0.408 +2.87 +0.52", "Si4 -0.615 -0.377 -2.189 +2.89 +0.50", "C5 2.714 -0.497 -0.166 -2.49 -0.07", "C6 1.082 0.452 2.524 -2.48 -0.06", "C7 1.009 2.163 -0.153 -2.44 +0.31", "Si8 -0.337 -2.151 0.567 +2.23 +0.30", "C9 -2.091 -1.332 -2.736 -2.79 -0.13", "C10 -3.662 -0.422 -0.161 -2.79 -0.10", "C11 -0.517 1.384 -2.715 -2.79 -0.07", "C12 -2.071 2.275 -0.162 -2.79 -0.04", "Si13 2.646 -2.243 0.483 +2.78 -0.11", "C14 -1.960 -3.005 -0.133 -2.71 +0.30", "Si15 -3.610 -0.433 -2.058 +2.78 +0.06", "Si16 -0.477 -0.439 3.030 +2.77 +0.00", "C17 0.990 -1.286 -2.610 -2.75 +0.35", "C18 -2.005 0.436 2.306 -2.74 +0.38", "Si19 1.029 -1.311 -4.543 +2.74 +0.19"]}, "references": {"Ge_Si(0)": "One Ge lies on a 4-fold site of Si, with 4 C at 1.96 Å. The site of Si that holds Ge is of kind 2 of 2, which has 4 C at 1.89 to 1.90 Å in the perfect crystal.", "O_C(+2)": "One O lies on a 4-fold site of C, with 4 Si at 2.00 to 2.02 Å. The site of C that holds O is of kind 1 of 2, which has 4 Si at 1.88 to 1.90 Å in the perfect crystal."}, "primitive_cell_Å": ["3.0779 0.0000 0.0000", "-1.5390 2.6655 0.0000", "0.0000 0.0000 10.0772"], "supercell_matrix": [[0, 4, 0], [2, -1, -1], [-5, -2, 0]], "nearest_image_Å": 12.3}, "run_times": ["r²SCAN relaxation in VASP, with core levels and a triplet's single point, 3 runs (160 atoms): 381 to 570 s each on 16 vCPUs (AMD EPYC).", "r²SCAN relaxation of the perfect cell in VASP, with core levels (160 atoms): 178 s on 16 vCPUs (AMD EPYC).", "r²SCAN single point in VASP, and its Bader charges in critic2, 4 runs (160 atoms): 349 to 429 s each on 16 vCPUs (AMD EPYC).", "r²SCAN single points without a core hole and with each, in VASP, from a semilocal warm-up, 5 runs (160 atoms): 241 to 1,045 s each on 16 vCPUs (AMD EPYC, Intel Xeon).", "HSE06 single point without a core hole, in VASP, from a semilocal warm-up, 4 runs (160 atoms): 427 to 772 s each on 16 vCPUs (AMD EPYC, Intel Xeon).", "HSE06 single point with a core hole, in VASP, from a semilocal warm-up, 9 runs (160 atoms): 405 to 798 s each on 16 vCPUs (AMD EPYC, Intel Xeon).", "PBEsol single points without a core hole and with each, in VASP, from a semilocal warm-up, 5 runs (160 atoms): 99 to 420 s each on 16 vCPUs (AMD EPYC, Intel Xeon).", "PBEsol single point without a core hole, in VASP, from a semilocal warm-up (160 atoms): 79 s on 16 vCPUs (AMD EPYC)."]}